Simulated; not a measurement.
{"formula": "Ca3MgS4", "space_group": "P4/mmm", "property": "lattice thermal conductivity", "of": {"temperature_K": 300}, "method": {"name": "the phonons' Boltzmann equation with three-phonon, four-phonon and isotope scattering, and wave-like tunnelling between branches, on forces from r²SCAN", "program": "The DFT code, phono3py 4.13 and FourPhonon 1.3, with our own scripts for the force constants", "known_error": "In our tests near 300 K, some in PBEsol, crystals that were too anharmonic for this method or had imaginary modes came out at 0.3 to 4 times the measured value."}, "notes": ["Ca and Mg are ordered here on sites with like surroundings, over which a real sample may mix them at random. The conductivity is the ordered model's. Scattering by disorder is left out, so the disordered alloy's may be several times lower, above all where it mixes unlike masses.", "An element's sites are numbered in the order in which the structure lists them.", "Wavevectors q are in the reciprocal axes of the conventional cell.", "The remaining notes are on the crystal's structure and ground state.", "The gap in r²SCAN is typically 20 to 30% too narrow, by our tests."], "caution": "Some of these results are doubtful; see the notes after them.", "values": {"conductivity_W_per_m_K": null}, "structure": {"cell": {"a": 3.965, "c": 11.123}, "sites": [["Ca", "1a", 0, 0, 0], ["Ca", "2h", 0.5, 0.5, 0.2559], ["Mg", "1b", 0, 0, 0.5], ["S", "1c", 0.5, 0.5, 0], ["S", "1d", 0.5, 0.5, 0.5], ["S", "2g", 0, 0, 0.2608]], "relaxed_in": "r²SCAN", "starting_structure": "a calculated one from the Alexandria database"}, "ground_state": {"method": "r²SCAN", "program": "dft", "energy_above_hull_meV_per_atom": 42, "magnetic_order": "none"}, "notes_on_the_results": {"notes": ["The conductivity isn't settled, since at 300 K the calculated widths of its phonons are on average 19.3% of their frequencies, counting none as over 100%, and we trust this perturbation theory only up to 8%. The fitted force constants give no imaginary phonon.", "The solution itself came to 2.58 W/(m K), as a mean over directions. That and the figures below may be far off, and count as no values. In our tests, crystals that were too anharmonic mostly came out at 0.4 to 0.9 times their measured conductivities, but CuI at 4 times. The force constants were fitted to the forces in 90 randomly displaced supercells, with Born charges found by perturbation theory with r²SCAN.", "By direction, the solution came to 3.00 W/(m K) in the plane of a and b, and 1.75 along c.", "The heat capacity is 1.74 MJ/(m³ K). In displacements as large as classical thermal motion's, the cubic forces are 17% of the harmonic ones. The strongest bonds set that figure, which says little of a loosely held atom. Over all the modes, most of which carry little heat, the phonons' widths are on average 19.3% of their frequencies. Four-phonon collisions make 35% of the scattering of those that carry the heat.", "Half of the heat is carried by phonons below 127 cm⁻¹, and nine tenths below 270, in a spectrum that reaches 388. Half is carried by free paths of over 5.2 nm, in modes that hold 3.0% of the heat capacity. Half is carried by phonons that are faster than 3.3 km/s, and half by those that live longer than 1.9 ps. These medians follow whichever modes still carry the heat, so more scattering can raise them.", "By frequency, in steps of 50 cm⁻¹ from zero, the shares of the heat are 33, 8, 16, 14, 12 and 12%, with 4% above 300. By branch, counted from the lowest at each wavevector, the first 6 carry 30, 5, 6, 5, 5 and 2%, and the other 18 together 47%.", "These are the 8 modes with the largest shares of the heat on this mesh of 1,445 wavevectors, each with its number of equivalent wavevectors, its frequency, speed and lifetime, and their joint share: branch 1 at q = (1/17, 0, 0), ×4, 19 cm⁻¹, 3.9 km/s, 180 ps, 13.8%; branch 1 at q = (2/17, 1/17, 0), ×8, 42 cm⁻¹, 3.6 km/s, 51 ps, 4.9%; branch 1 at q = (1/17, 1/17, 1/5), ×8, 35 cm⁻¹, 3.8 km/s, 36 ps, 4.4%; branch 1 at q = (2/17, 0, 0), ×4, 38 cm⁻¹, 3.8 km/s, 48 ps, 2.6%; branch 1 at q = (1/17, 1/17, 0), ×4, 26 cm⁻¹, 3.7 km/s, 42 ps, 2.6%; branch 2 at q = (1/17, 0, 1/5), ×8, 34 cm⁻¹, 4.3 km/s, 4.0 ps, 0.8%; branch 2 at q = (1/17, 1/17, 0), ×4, 27 cm⁻¹, 3.7 km/s, 12 ps, 0.7%; branch 1 at q = (2/17, 2/17, 0), ×4, 51 cm⁻¹, 3.4 km/s, 18 ps, 0.7%. The modes nearest Γ also stand for the longer waves that the mesh misses, so their shares, and those of the lowest frequencies, depend on the mesh. The four-phonon rates are sampled at random, so the lifetime and share of a mode that is scattered mostly that way can be far off.", "It would be 97% higher without four-phonon scattering, 2% higher with one isotope of each element, and 1% higher by relaxation times. The rise without four-phonon scattering is more than those collisions' share suggests, partly since it rests on modes with little other scattering, which are sampled coarsely. Tunnelling between modes gives 17% of it, or 0.43 W/(m K), which is left out of the shares of the heat above. Our own correction for the longest sound waves, which phono3py's mesh samples poorly, gives 7% of the conductivity. In grains of 100 nm, whose walls scatter every phonon, it is 2.02 W/(m K), or 78% as much. That includes 0.43 W/(m K) of tunnelling, which was calculated again with the walls' scattering added to the modes' widths. Of the heat in those grains, tunnelling aside, half is carried below 166 cm⁻¹ and nine tenths below 279, and the lowest three branches carry 22%. With tunnelling, the conductivity within such a grain is 2.24 W/(m K) along a, 2.24 along b and 1.59 along c. Tunnelling isn't calculated again for the mean values without four-phonon scattering and with one isotope of each element, but is held at 0.43 W/(m K).", "By the fitted force constants, the lowest optical mode at Γ is 50 cm⁻¹, moving the atoms mostly perpendicular to c, with 75% of its kinetic energy on Mg and 24% on S (23% on S2); and the lowest mode of the waves that double the cell, at Z, is 46 cm⁻¹, moving the atoms mostly perpendicular to c, with 86% of its kinetic energy on Mg and 12% on S (11% on S2). A mode can be low because its atoms are heavy, so these shares needn't show which atom is held most loosely.", "At 300 K its phonons are strongly damped. Heat then also shifts their frequencies, which is left out, and can change the value by a third or more.", "A separate calculation of its harmonic spectrum, by frozen waves, found no imaginary mode at its own wavevectors."]}, "run_times": {"this_property": ["Drawing of randomly displaced supercells: 1 s on 4 vCPUs (AMD EPYC).", "r²SCAN single point, 52 runs: from 5 s (40 atoms, 2×2×2 k-mesh) to 16 s (40 atoms, 18 k-points) on 16 vCPUs (AMD EPYC), summing to 7.5 min.", "r²SCAN single point, 42 runs: from 7 s (24 atoms, 12 k-points) to 19 s (32 atoms, 12 k-points) on 4 vCPUs (AMD EPYC), summing to 8.7 min.", "r²SCAN DFPT permittivity and Born charges with their ground state (8 atoms, 100 k-points, further k-points of its own for the field's response): 11 s on 16 vCPUs (AMD EPYC).", "phono3py and FourPhonon, phonon Boltzmann transport with three-phonon scattering and randomly sampled four-phonon processes, after a fit of force constants to given forces (8 atoms, 1,445 three-phonon q-points): 4.3 min on 16 vCPUs (AMD EPYC).", "Together these used 3.8 vCPU-hours."]}}